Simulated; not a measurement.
{"formula": "Ca5LaGa6", "space_group": "Cmmm", "property": "optical response and colour of a metal", "method": {"name": "r²SCAN", "program": "dft", "known_error": "In our tests on 21 metals, its reflectance near 633 nm missed the measured one by 4 percentage points in the median, but by 19 to 28 in copper, TiN and AuAl₂, and in an earlier test by 38 in VN."}, "notes": ["The spectrum is that of independent particles, without local fields or spin–orbit coupling. The free electrons' damping isn't calculated, but taken as 0.1 eV. The transitions between bands are smeared by 0.1 eV, and their lifetimes, which would smooth peaks and dips, are left out.", "A reflectance is a flat surface's at normal incidence, and the colour is that of its mirror reflection in daylight. They and ε are means over polarisations. The film is free-standing and has that mean ε, and the sunlight is AM1.5G. The sphere is far smaller than the wavelength, and a value for a range is a mean over photon energy.", "r²SCAN misplaces the f levels of La, so the transitions from or to them are unreliable.", "The lowest plasmon is taken as the first energy at which ε₁ rises through zero with an ε₂ under 2, or under 5 if that zero is sharp. The strongest peak of energy loss can lie far higher. Over 8 eV ε₁ often grazes zero, so the plasmon can be many eV wide, and another zero could have counted. Its energy hasn't been tested against measurement."], "values": {"unscreened_plasma_energy_of_free_electrons_eV": 4.76, "least_unscreened_plasma_energy_over_polarisations_eV": 4.3, "polarisation_of_plasmon_and_onset": "along b", "lowest_plasmon_eV": 11.28, "interband_onset_eV": null, "reflectance_percent": {"450 nm": 60, "550 nm": 57, "633 nm": 63, "650 nm": 63}, "permittivity_at_633_nm": {"ε1": -8.7, "ε2": 16}, "interband_ε2": {"0.5 eV": 58, "0.75 eV": 33, "1 eV": 23, "1.25 eV": 20, "1.5 eV": 21, "2 eV": 15, "3 eV": 8.8, "5 eV": 4.3}, "plasmonic_quality_−ε1/ε2_at_633_nm": 0.53, "colour_CIELAB": {"L*": 81, "a*": 3, "b*": -1, "C*": 3}, "sunlight_absorbed_by_an_opaque_piece_percent": 35, "daylight_through_a_10_nm_film_percent": 29, "width_of_hyperbolic_range_eV": 0.0, "absorption_of_a_small_sphere_in_water_um2_per_um3": {"400 to 700 nm": 20, "700 to 1350 nm": 5.9}, "mean_interband_ε2_from_800_to_2500_nm": 28}, "structure": {"cell": {"a": 5.206, "b": 15.616, "c": 7.321}, "sites": [["Ca", "2a", 0, 0, 0], ["Ca", "4i", 0, 0.3354, 0], ["Ca", "4j", 0, 0.3291, 0.5], ["La", "2d", 0, 0, 0.5], ["Ga", "4l", 0, 0.5, 0.2448], ["Ga", "8n", 0, 0.1679, 0.2392]], "relaxed_in": "r²SCAN", "starting_structure": "a calculated one from the Alexandria database"}, "ground_state": {"method": "r²SCAN", "program": "dft", "energy_above_hull_meV_per_atom": 74, "magnetic_order": "none"}, "notes_on_the_results": {"notes": ["The free electrons' plasma energy is 4.76 eV (4.9 along a, 5.1 along b and 4.3 along c). The plasmon is given for light polarised along b, where the crystal conducts best. With the transitions between bands, the lowest plasmon lies at 11.28 eV, where that polarisation's ε₁ rises through zero and ε₂, with the free electrons' part, is 0.37.", "For light polarised along b, the ε₂ of the transitions between bands is already over 1 at 0.3 eV, the lowest energy that is looked at, so no onset is given. A clear window, in which it stays under 1 just above the plasmon, is looked for only where the plasmon lies under 5 eV.", "The absorption of a small sphere of it in water has no strong, clear peak between 0.5 and 5 eV, but rises to 107 μm² per μm³ by 5 eV. The sphere's plasmon needs ε₁ near −3.5 and a small ε₂."]}, "run_times": {"this_property": ["r²SCAN single point with independent-particle optics (12 atoms, 192 k-points, 96-point k-mesh for the optics, 192 bands, k·p interpolation between the k-points): 2.6 min on 4 vCPUs (AMD EPYC)."]}}